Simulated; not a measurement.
{"formula": "Y6NiGa2", "space_group": "P-62m", "property": "a calculation that gave no result", "of": {"calculation": "magnetocrystalline anisotropy", "settings": {"functional": "r2SCAN", "self-consistent": false}}, "method": {"name": "magnetocrystalline anisotropy, for the crystal as relaxed in r²SCAN", "program": "dft"}, "notes": ["The remaining notes are on the crystal's structure and ground state.", "r²SCAN can give a metal moments that are too large, or that the real one lacks, and can choose the wrong order."], "structure": {"cell": {"a": 8.434, "c": 3.777}, "sites": [["Y", "3f", 0.4085, 0, 0], ["Y", "3g", 0.7563, 0, 0.5], ["Ni", "1a", 0, 0, 0], ["Ga", "2d", "1/3", "2/3", 0.5]], "relaxed_in": "r²SCAN", "starting_structure": "a calculated one from the Alexandria database"}, "ground_state": {"method": "r²SCAN", "program": "dft", "energy_above_hull_meV_per_atom": 45, "magnetic_order": "ferromagnetic"}, "notes_on_the_results": {"notes": ["The anisotropy is not settled, since the spins' response to spin–orbit coupling could not be solved."]}, "run_times": {"this_calculation": ["r²SCAN single point with force-theorem magnetic anisotropy, stopped by an error (9 atoms, 250 k-points, spin-polarised): 65 s on 16 vCPUs (AMD EPYC)."]}}